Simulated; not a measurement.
{"material": "amorphous In₀.₇Ca₀.₃O₁.₃₅ on 4H-SiC", "family": "amorphous insulators on GaN and silicon carbide", "design": {"channel": "4H-SiC", "host": "In", "guest": "Ca", "share": 0.3, "nitrogen": 0}, "what": "one periodic stack of amorphous In₀.₇Ca₀.₃O₁.₃₅ and 4H-SiC(0001), with two interfaces", "formula": "Ca14In32C120H24O74Si120", "method": "Quenched from the melt with the learned potential PET-MAD, and partly relaxed in r²SCAN with the channel's inner planes held. The barriers use this stack's line-up, HSE06 edges for the channel, and dielectric-dependent PBE0 edges for the vibrating glass. The channel is two mirrored halves, whose backs are capped with hydrogen and face each other across a gap.", "check_against_measurements": {"summary": "Barriers for holes were compared with 18 photoemission values from three groups, mostly of simple oxides on GaN. A change of insulator within one group's values was 0.63 eV off, against 1.03 eV for predicting no change, but among the metal oxides alone it was hardly better than predicting no change. Barriers for electrons failed the same check (1.6 eV off, no better than no change), and oxynitrides, the interface's own dipole and the other properties are unchecked.", "properties": {"barrier for holes": {"bar": "missed, with an error in a change of 0.63 eV, where 0.5 was allowed and predicting no change gives 1.03", "least_change_taken_as_resolved": "0.65 eV"}}, "failed": {"barrier for electrons": "an error in a change of 1.63 eV, against a bar of 0.50 and 1.60 for predicting no change"}}, "known_limit": "Against 12 measured cases on GaN and SiC, ten of this method's conduction edges were within about 0.8 eV, as often high as low. MgO's was about 3 eV too low, and that of an oxide of Al and Ti 1.5 eV too high. So a change in the barrier for electrons between insulators was no better than predicting none.", "caveats": ["By our own rule, a cell is partly crystallised if its cations' strongest Bragg peak is over half a perfect crystal's. Glassy ones have 0.15 to 0.4 of it, and some lie between.", "The hybrid's gaps of these glasses can miss those of real films by about 2 eV either way. Silica's is 9.9 eV against a measured 8.9 (Afanas'ev and Stesmans, 2000), and MgO's barriers on GaN are 2.3 eV for holes and 0.1 for electrons, against a measured 1.2 and 2.8 (Supardan and colleagues, 2019)."], "quench_ps": 13.8, "partly_crystallised": false, "strongest_bragg_peak_of_the_cations": 0.403, "barriers_ev": {"electrons": -2.659, "holes": 2.681}, "r2scan_gap_at_one_k_point_ev": 0.369, "largest_force_left_ev_angstrom": 0.094, "structure_from_learned_potential": {"lattice_angstrom": [[9.228, 5.328, 0.0], [-9.228, 5.328, 0.0], [0.0, 0.0, 47.34]], "sites_fractional": [["Si", 0.0043, 0.5023, 0.5771], ["Si", 0.1656, 0.8321, 0.5791], ["Si", 0.0011, 0.0022, 0.5803], ["Si", 0.1693, 0.3378, 0.5796], ["Si", 0.3388, 0.6699, 0.5791], ["Si", 0.3312, 0.1604, 0.5799], ["Si", 0.5011, 0.4998, 0.5806], ["Si", 0.6713, 0.835, 0.5803], ["Si", 0.501, 0.9987, 0.5796], ["Si", 0.6673, 0.3323, 0.5802], ["Si", 0.8342, 0.6681, 0.5788], ["Si", 0.8362, 0.1686, 0.5788], ["C", 0.1713, 0.6688, 0.565], ["C", 0.3341, 0.9977, 0.5655], ["C", 0.1672, 0.1677, 0.5666], ["C", 0.3366, 0.5015, 0.566], ["C", 0.5054, 0.8351, 0.566], ["C", 0.4999, 0.332, 0.5671], ["C", 0.6668, 0.6665, 0.5663], ["C", 0.8351, 0.0006, 0.5661], ["C", 0.6677, 0.1672, 0.5662], ["C", 0.8332, 0.5002, 0.5659], ["C", 0.9996, 0.8353, 0.566], ["C", 0.0022, 0.334, 0.565], ["Si", 0.168, 0.6674, 0.5257], ["Si", 0.3335, 0.9995, 0.526], ["Si", 0.1665, 0.1667, 0.5264], ["Si", 0.3339, 0.5001, 0.5262], ["Si", 0.5011, 0.8337, 0.5261], ["Si", 0.4999, 0.3331, 0.5266], ["Si", 0.6662, 0.6666, 0.5262], ["Si", 0.8335, 0.9997, 0.5262], ["Si", 0.6666, 0.1668, 0.5262], ["Si", 0.8327, 0.4998, 0.5259], ["Si", 0.9998, 0.8341, 0.5261], ["Si", 0.0005, 0.3331, 0.5256], ["C", 0.1667, 0.5, 0.5125], ["C", 0.3333, 0.8333, 0.5125], ["C", 0.1667, 1.0, 0.5125], ["C", 0.3333, 0.3333, 0.5125], ["C", 0.5, 0.6667, 0.5125], ["C", 0.5, 0.1667, 0.5125], ["C", 0.6667, 0.5, 0.5125], ["C", 0.8333, 0.8333, 0.5125], ["C", 0.6667, 1.0, 0.5125], ["C", 0.8333, 0.3333, 0.5125], ["C", 0.0, 0.6667, 0.5125], ["C", 0.0, 0.1667, 0.5125], ["Si", 0.1667, 0.5, 0.4725], ["Si", 0.3333, 0.8333, 0.4725], ["Si", 0.1667, 1.0, 0.4725], ["Si", 0.3333, 0.3333, 0.4725], ["Si", 0.5, 0.6667, 0.4725], ["Si", 0.5, 0.1667, 0.4725], ["Si", 0.6667, 0.5, 0.4725], ["Si", 0.8333, 0.8333, 0.4725], ["Si", 0.6667, 1.0, 0.4725], ["Si", 0.8333, 0.3333, 0.4725], ["Si", 0.0, 0.6667, 0.4725], ["Si", 0.0, 0.1667, 0.4725], ["C", 0.1667, 0.6667, 0.4592], ["C", 0.3333, 0.0, 0.4592], ["C", 0.1667, 0.1667, 0.4592], ["C", 0.3333, 0.5, 0.4592], ["C", 0.5, 0.8333, 0.4592], ["C", 0.5, 0.3333, 0.4592], ["C", 0.6667, 0.6667, 0.4592], ["C", 0.8333, 0.0, 0.4592], ["C", 0.6667, 0.1667, 0.4592], ["C", 0.8333, 0.5, 0.4592], ["C", 0.0, 0.8333, 0.4592], ["C", 0.0, 0.3333, 0.4592], ["Si", 0.1667, 0.6667, 0.4193], ["Si", 0.3333, 0.0, 0.4193], ["Si", 0.1667, 0.1667, 0.4193], ["Si", 0.3333, 0.5, 0.4193], ["Si", 0.5, 0.8333, 0.4193], ["Si", 0.5, 0.3333, 0.4193], ["Si", 0.6667, 0.6667, 0.4193], ["Si", 0.8333, 0.0, 0.4193], ["Si", 0.6667, 0.1667, 0.4193], ["Si", 0.8333, 0.5, 0.4193], ["Si", 0.0, 0.8333, 0.4193], ["Si", 0.0, 0.3333, 0.4193], ["C", 1.0, 0.5, 0.4061], ["C", 0.1667, 0.8333, 0.4061], ["C", 0.0, 0.0, 0.4061], ["C", 0.1667, 0.3333, 0.4061], ["C", 0.3333, 0.6667, 0.4061], ["C", 0.3333, 0.1667, 0.4061], ["C", 0.5, 0.5, 0.4061], ["C", 0.6667, 0.8333, 0.4061], ["C", 0.5, 1.0, 0.4061], ["C", 0.6667, 0.3333, 0.4061], ["C", 0.8333, 0.6667, 0.4061], ["C", 0.8333, 0.1667, 0.4061], ["Si", 1.0, 0.5, 0.3661], ["Si", 0.1667, 0.8333, 0.3661], ["Si", 0.0, 0.0, 0.3661], ["Si", 0.1667, 0.3333, 0.3661], ["Si", 0.3333, 0.6667, 0.3661], ["Si", 0.3333, 0.1667, 0.3661], ["Si", 0.5, 0.5, 0.3661], ["Si", 0.6667, 0.8333, 0.3661], ["Si", 0.5, 1.0, 0.3661], ["Si", 0.6667, 0.3333, 0.3661], ["Si", 0.8333, 0.6667, 0.3661], ["Si", 0.8333, 0.1667, 0.3661], ["C", 0.1667, 0.6667, 0.3528], ["C", 0.3333, 0.0, 0.3528], ["C", 0.1667, 0.1667, 0.3528], ["C", 0.3333, 0.5, 0.3528], ["C", 0.5, 0.8333, 0.3528], ["C", 0.5, 0.3333, 0.3528], ["C", 0.6667, 0.6667, 0.3528], ["C", 0.8333, 0.0, 0.3528], ["C", 0.6667, 0.1667, 0.3528], ["C", 0.8333, 0.5, 0.3528], ["C", 0.0, 0.8333, 0.3528], ["C", 0.0, 0.3333, 0.3528], ["H", 0.1667, 0.6667, 0.3302], ["H", 0.3333, 0.0, 0.3302], ["H", 0.1667, 0.1667, 0.3302], ["H", 0.3333, 0.5, 0.3302], ["H", 0.5, 0.8333, 0.3302], ["H", 0.5, 0.3333, 0.3302], ["H", 0.6667, 0.6667, 0.3302], ["H", 0.8333, 0.0, 0.3302], ["H", 0.6667, 0.1667, 0.3302], ["H", 0.8333, 0.5, 0.3302], ["H", 0.0, 0.8333, 0.3302], ["H", 0.0, 0.3333, 0.3302], ["Si", 0.9965, 0.4996, 0.9985], ["Si", 0.161, 0.8322, 0.998], ["Si", 0.9985, 0.0043, 0.9982], ["Si", 0.1649, 0.3376, 0.0015], ["Si", 0.3317, 0.6679, 0.9996], ["Si", 0.3334, 0.1704, 0.9976], ["Si", 0.4942, 0.4987, 0.0012], ["Si", 0.6617, 0.8314, 0.0009], ["Si", 0.497, 0.9995, 0.9987], ["Si", 0.6649, 0.3348, 0.9992], ["Si", 0.8257, 0.6653, 0.9996], ["Si", 0.83, 0.1665, 0.0011], ["C", 0.164, 0.6675, 0.0122], ["C", 0.3292, 0.0003, 0.0114], ["C", 0.1665, 0.1686, 0.0125], ["C", 0.331, 0.5029, 0.0142], ["C", 0.4962, 0.8344, 0.0135], ["C", 0.4981, 0.333, 0.013], ["C", 0.6623, 0.6648, 0.0139], ["C", 0.8316, 0.9998, 0.0132], ["C", 0.6627, 0.1669, 0.0129], ["C", 0.831, 0.5009, 0.0128], ["C", 0.9957, 0.8344, 0.0118], ["C", 0.9965, 0.3345, 0.0137], ["Si", 0.1662, 0.667, 0.0524], ["Si", 0.3324, 1.0, 0.0521], ["Si", 0.1668, 0.1665, 0.0526], ["Si", 0.3331, 0.5008, 0.0535], ["Si", 0.499, 0.8337, 0.053], ["Si", 0.4995, 0.3328, 0.0529], ["Si", 0.6662, 0.6662, 0.0534], ["Si", 0.8336, 1.0, 0.053], ["Si", 0.6657, 0.1666, 0.0529], ["Si", 0.833, 0.5001, 0.0527], ["Si", 0.9994, 0.8337, 0.0523], ["Si", 0.9993, 0.3339, 0.0532], ["C", 0.1667, 0.5, 0.0664], ["C", 0.3333, 0.8333, 0.0664], ["C", 0.1667, 1.0, 0.0664], ["C", 0.3333, 0.3333, 0.0664], ["C", 0.5, 0.6667, 0.0664], ["C", 0.5, 0.1667, 0.0664], ["C", 0.6667, 0.5, 0.0664], ["C", 0.8333, 0.8333, 0.0664], ["C", 0.6667, 1.0, 0.0664], ["C", 0.8333, 0.3333, 0.0664], ["C", 0.0, 0.6667, 0.0664], ["C", 0.0, 0.1667, 0.0664], ["Si", 0.1667, 0.5, 0.1064], ["Si", 0.3333, 0.8333, 0.1064], ["Si", 0.1667, 1.0, 0.1064], ["Si", 0.3333, 0.3333, 0.1064], ["Si", 0.5, 0.6667, 0.1064], ["Si", 0.5, 0.1667, 0.1064], ["Si", 0.6667, 0.5, 0.1064], ["Si", 0.8333, 0.8333, 0.1064], ["Si", 0.6667, 1.0, 0.1064], ["Si", 0.8333, 0.3333, 0.1064], ["Si", 0.0, 0.6667, 0.1064], ["Si", 0.0, 0.1667, 0.1064], ["C", 0.1667, 0.6667, 0.1197], ["C", 0.3333, 0.0, 0.1197], ["C", 0.1667, 0.1667, 0.1197], ["C", 0.3333, 0.5, 0.1197], ["C", 0.5, 0.8333, 0.1197], ["C", 0.5, 0.3333, 0.1197], ["C", 0.6667, 0.6667, 0.1197], ["C", 0.8333, 0.0, 0.1197], ["C", 0.6667, 0.1667, 0.1197], ["C", 0.8333, 0.5, 0.1197], ["C", 0.0, 0.8333, 0.1197], ["C", 0.0, 0.3333, 0.1197], ["Si", 0.1667, 0.6667, 0.1596], ["Si", 0.3333, 0.0, 0.1596], ["Si", 0.1667, 0.1667, 0.1596], ["Si", 0.3333, 0.5, 0.1596], ["Si", 0.5, 0.8333, 0.1596], ["Si", 0.5, 0.3333, 0.1596], ["Si", 0.6667, 0.6667, 0.1596], ["Si", 0.8333, 0.0, 0.1596], ["Si", 0.6667, 0.1667, 0.1596], ["Si", 0.8333, 0.5, 0.1596], ["Si", 0.0, 0.8333, 0.1596], ["Si", 0.0, 0.3333, 0.1596], ["C", 1.0, 0.5, 0.1727], ["C", 0.1667, 0.8333, 0.1727], ["C", 0.0, 0.0, 0.1727], ["C", 0.1667, 0.3333, 0.1727], ["C", 0.3333, 0.6667, 0.1727], ["C", 0.3333, 0.1667, 0.1727], ["C", 0.5, 0.5, 0.1727], ["C", 0.6667, 0.8333, 0.1727], ["C", 0.5, 1.0, 0.1727], ["C", 0.6667, 0.3333, 0.1727], ["C", 0.8333, 0.6667, 0.1727], ["C", 0.8333, 0.1667, 0.1727], ["Si", 1.0, 0.5, 0.2127], ["Si", 0.1667, 0.8333, 0.2127], ["Si", 0.0, 0.0, 0.2127], ["Si", 0.1667, 0.3333, 0.2127], ["Si", 0.3333, 0.6667, 0.2127], ["Si", 0.3333, 0.1667, 0.2127], ["Si", 0.5, 0.5, 0.2127], ["Si", 0.6667, 0.8333, 0.2127], ["Si", 0.5, 1.0, 0.2127], ["Si", 0.6667, 0.3333, 0.2127], ["Si", 0.8333, 0.6667, 0.2127], ["Si", 0.8333, 0.1667, 0.2127], ["C", 0.1667, 0.6667, 0.2261], ["C", 0.3333, 0.0, 0.2261], ["C", 0.1667, 0.1667, 0.2261], ["C", 0.3333, 0.5, 0.2261], ["C", 0.5, 0.8333, 0.2261], ["C", 0.5, 0.3333, 0.2261], ["C", 0.6667, 0.6667, 0.2261], ["C", 0.8333, 0.0, 0.2261], ["C", 0.6667, 0.1667, 0.2261], ["C", 0.8333, 0.5, 0.2261], ["C", 0.0, 0.8333, 0.2261], ["C", 0.0, 0.3333, 0.2261], ["H", 0.1667, 0.6667, 0.2487], ["H", 0.3333, 0.0, 0.2487], ["H", 0.1667, 0.1667, 0.2487], ["H", 0.3333, 0.5, 0.2487], ["H", 0.5, 0.8333, 0.2487], ["H", 0.5, 0.3333, 0.2487], ["H", 0.6667, 0.6667, 0.2487], ["H", 0.8333, 0.0, 0.2487], ["H", 0.6667, 0.1667, 0.2487], ["H", 0.8333, 0.5, 0.2487], ["H", 0.0, 0.8333, 0.2487], ["H", 0.0, 0.3333, 0.2487], ["Ca", 0.0696, 0.2148, 0.7622], ["In", 0.7354, 0.9151, 0.7036], ["O", 0.3609, 0.0979, 0.8285], ["O", 0.2099, 0.4393, 0.7863], ["O", 0.5027, 0.5005, 0.6156], ["O", 0.0065, 0.0208, 0.9634], ["O", 0.4783, 0.4888, 0.9668], ["O", 0.7374, 0.3756, 0.7171], ["O", 0.1635, 0.3509, 0.9673], ["O", 0.5699, 0.9317, 0.7226], ["O", 0.3407, 0.1794, 0.9626], ["In", 0.9957, 0.1927, 0.9419], ["O", 0.072, 0.3168, 0.7186], ["In", 0.2528, 0.0322, 0.752], ["O", 0.4733, 0.12, 0.763], ["O", 0.6462, 0.819, 0.9674], ["In", 0.8008, 0.4836, 0.7577], ["O", 0.8397, 0.1701, 0.6132], ["O", 0.9056, 0.9863, 0.7334], ["O", 0.5432, 0.5437, 0.9154], ["O", 0.6168, 0.4344, 0.7848], ["O", 0.8109, 0.6586, 0.9646], ["Ca", 0.1594, 0.1299, 0.8324], ["O", 0.8299, 0.6666, 0.731], ["O", 0.8732, 0.2147, 0.9046], ["In", 0.486, 0.8481, 0.8352], ["O", 0.4469, 0.6401, 0.8217], ["Ca", 0.6766, 0.1695, 0.9357], ["In", 0.079, 0.7756, 0.6945], ["O", 0.6976, 0.5444, 0.8548], ["In", 0.1676, 0.5648, 0.7569], ["In", 0.2279, 0.5112, 0.8281], ["In", 0.3995, 0.0754, 0.8755], ["O", 0.8335, 0.6659, 0.6139], ["O", 0.4925, 0.4051, 0.6928], ["In", 0.0632, 0.1112, 0.6998], ["O", 0.2693, 0.9278, 0.7179], ["O", 0.1884, 0.2657, 0.6692], ["Ca", 0.175, 0.5569, 0.6444], ["In", 0.7699, 0.6176, 0.8157], ["O", 0.0305, 0.9272, 0.677], ["O", 0.4996, 0.9994, 0.9641], ["O", 0.2539, 0.7323, 0.8433], ["O", 0.184, 0.0282, 0.8792], ["O", 0.3321, 0.634, 0.9051], ["O", 0.0984, 0.9896, 0.7815], ["Ca", 0.3514, 0.7576, 0.7037], ["O", 0.9416, 0.0623, 0.8641], ["O", 0.995, 0.0075, 0.6157], ["O", 0.2314, 0.7776, 0.6661], ["O", 0.2563, 0.3607, 0.8525], ["In", 0.9058, 0.3061, 0.8093], ["O", 0.9566, 0.8333, 0.8326], ["Ca", 0.7863, 0.4082, 0.8715], ["O", 0.3226, 0.1417, 0.6138], ["In", 0.3198, 0.9624, 0.6392], ["In", 0.5425, 0.2202, 0.8039], ["O", 0.5019, 0.997, 0.614], ["O", 0.6542, 0.8265, 0.8565], ["In", 0.4364, 0.8303, 0.9345], ["In", 0.4952, 0.9296, 0.7636], ["O", 0.8798, 0.6318, 0.6698], ["O", 0.5513, 0.2466, 0.9038], ["O", 0.246, 0.2014, 0.7297], ["In", 0.934, 0.3886, 0.7045], ["O", 0.1484, 0.8279, 0.963], ["In", 0.9743, 0.6532, 0.9404], ["O", 0.3669, 0.5954, 0.673], ["O", 0.154, 0.827, 0.613], ["O", 0.0887, 0.6029, 0.7175], ["O", 0.6889, 0.7444, 0.6738], ["O", 0.9155, 0.3685, 0.6612], ["O", 0.9912, 0.4996, 0.9643], ["O", 0.9388, 0.3986, 0.7678], ["O", 0.6051, 0.9839, 0.8012], ["O", 0.6828, 0.8318, 0.6155], ["In", 0.0673, 0.2837, 0.8776], ["O", 0.6726, 0.3327, 0.6155], ["Ca", 0.1784, 0.0082, 0.9318], ["In", 0.7025, 0.5635, 0.6965], ["O", 0.8294, 0.1683, 0.9667], ["Ca", 0.5107, 0.575, 0.8674], ["Ca", 0.1471, 0.8214, 0.8098], ["O", 0.3343, 0.6632, 0.9646], ["In", 0.3199, 0.4904, 0.9371], ["O", 0.3152, 0.8961, 0.9082], ["Ca", 0.4033, 0.3052, 0.6466], ["In", 0.0086, 0.1942, 0.6396], ["In", 0.196, 0.6966, 0.8859], ["Ca", 0.4877, 0.1917, 0.7096], ["O", 0.3617, 0.5845, 0.7362], ["O", 0.7173, 0.7485, 0.7878], ["O", 0.9147, 0.8166, 0.9159], ["In", 0.3067, 0.4251, 0.704], ["O", 0.6625, 0.3335, 0.9644], ["In", 0.5164, 0.355, 0.938], ["O", 0.9345, 0.6613, 0.7854], ["O", 0.0189, 0.4146, 0.8483], ["In", 0.899, 0.8259, 0.7622], ["In", 0.8524, 0.499, 0.6358], ["Ca", 0.6753, 0.1494, 0.6447], ["In", 0.9601, 0.8706, 0.8746], ["O", 0.9697, 0.1569, 0.8051], ["O", 0.8612, 0.0757, 0.6742], ["In", 0.7329, 0.0128, 0.8815], ["O", 0.3513, 0.6759, 0.6135], ["O", 0.0122, 0.5095, 0.611], ["In", 0.5138, 0.6731, 0.6398], ["O", 0.5605, 0.0302, 0.8633], ["O", 0.28, 0.7789, 0.7748], ["O", 0.1707, 0.3498, 0.6141], ["O", 0.1763, 0.2878, 0.915], ["O", 0.9843, 0.5966, 0.8989], ["Ca", 0.7993, 0.9378, 0.8184], ["In", 0.7081, 0.7439, 0.9342], ["In", 0.8765, 0.8308, 0.6439], ["O", 0.4682, 0.1307, 0.6653], ["O", 0.7353, 0.3169, 0.8254], ["O", 0.6441, 0.9008, 0.9181], ["Ca", 0.476, 0.5636, 0.7781]]}, "structure_after_r2scan": {"lattice_angstrom": [[9.228, 5.328, 0.0], [-9.228, 5.328, 0.0], [0.0, 0.0, 47.34]], "sites_fractional": [["Si", 0.0055, 0.5016, 0.5769], ["Si", 0.1659, 0.8313, 0.579], ["Si", 0.0032, 0.0045, 0.5798], ["Si", 0.1708, 0.338, 0.5793], ["Si", 0.3398, 0.6695, 0.5786], ["Si", 0.3319, 0.16, 0.5796], ["Si", 0.5015, 0.4984, 0.5799], ["Si", 0.6719, 0.8351, 0.5799], ["Si", 0.5011, 0.998, 0.579], ["Si", 0.6677, 0.3324, 0.5799], ["Si", 0.8355, 0.6697, 0.5794], ["Si", 0.8365, 0.1677, 0.5784], ["C", 0.1716, 0.6682, 0.5651], ["C", 0.3341, 0.997, 0.5654], ["C", 0.1692, 0.1689, 0.5664], ["C", 0.3375, 0.5015, 0.5658], ["C", 0.5059, 0.835, 0.5658], ["C", 0.5004, 0.3312, 0.567], ["C", 0.6679, 0.6665, 0.5665], ["C", 0.8358, 0.0004, 0.5659], ["C", 0.6681, 0.1671, 0.5662], ["C", 0.8345, 0.5013, 0.5665], ["C", 0.0004, 0.8356, 0.5663], ["C", 0.0027, 0.3335, 0.565], ["Si", 0.1682, 0.6673, 0.5255], ["Si", 0.3333, 0.9992, 0.5258], ["Si", 0.1668, 0.1669, 0.5262], ["Si", 0.3339, 0.5, 0.5259], ["Si", 0.5013, 0.8336, 0.5259], ["Si", 0.4999, 0.3327, 0.5263], ["Si", 0.6667, 0.6667, 0.5261], ["Si", 0.8334, 0.9996, 0.5259], ["Si", 0.6666, 0.1668, 0.526], ["Si", 0.8329, 0.5001, 0.526], ["Si", 0.9998, 0.834, 0.526], ["Si", 0.0006, 0.3331, 0.5255], ["C", 0.1667, 0.5, 0.5125], ["C", 0.3333, 0.8333, 0.5125], ["C", 0.1667, 1.0, 0.5125], ["C", 0.3333, 0.3333, 0.5125], ["C", 0.5, 0.6667, 0.5125], ["C", 0.5, 0.1667, 0.5125], ["C", 0.6667, 0.5, 0.5125], ["C", 0.8333, 0.8333, 0.5125], ["C", 0.6667, 1.0, 0.5125], ["C", 0.8333, 0.3333, 0.5125], ["C", 0.0, 0.6667, 0.5125], ["C", 0.0, 0.1667, 0.5125], ["Si", 0.1667, 0.5, 0.4725], ["Si", 0.3333, 0.8333, 0.4725], ["Si", 0.1667, 1.0, 0.4725], ["Si", 0.3333, 0.3333, 0.4725], ["Si", 0.5, 0.6667, 0.4725], ["Si", 0.5, 0.1667, 0.4725], ["Si", 0.6667, 0.5, 0.4725], ["Si", 0.8333, 0.8333, 0.4725], ["Si", 0.6667, 1.0, 0.4725], ["Si", 0.8333, 0.3333, 0.4725], ["Si", 0.0, 0.6667, 0.4725], ["Si", 0.0, 0.1667, 0.4725], ["C", 0.1667, 0.6667, 0.4592], ["C", 0.3333, 0.0, 0.4592], ["C", 0.1667, 0.1667, 0.4592], ["C", 0.3333, 0.5, 0.4592], ["C", 0.5, 0.8333, 0.4592], ["C", 0.5, 0.3333, 0.4592], ["C", 0.6667, 0.6667, 0.4592], ["C", 0.8333, 0.0, 0.4592], ["C", 0.6667, 0.1667, 0.4592], ["C", 0.8333, 0.5, 0.4592], ["C", 0.0, 0.8333, 0.4592], ["C", 0.0, 0.3333, 0.4592], ["Si", 0.1667, 0.6667, 0.4193], ["Si", 0.3333, 0.0, 0.4193], ["Si", 0.1667, 0.1667, 0.4193], ["Si", 0.3333, 0.5, 0.4193], ["Si", 0.5, 0.8333, 0.4193], ["Si", 0.5, 0.3333, 0.4193], ["Si", 0.6667, 0.6667, 0.4193], ["Si", 0.8333, 0.0, 0.4193], ["Si", 0.6667, 0.1667, 0.4193], ["Si", 0.8333, 0.5, 0.4193], ["Si", 0.0, 0.8333, 0.4193], ["Si", 0.0, 0.3333, 0.4193], ["C", 1.0, 0.5, 0.4061], ["C", 0.1667, 0.8333, 0.4061], ["C", 0.0, 0.0, 0.4061], ["C", 0.1667, 0.3333, 0.4061], ["C", 0.3333, 0.6667, 0.4061], ["C", 0.3333, 0.1667, 0.4061], ["C", 0.5, 0.5, 0.4061], ["C", 0.6667, 0.8333, 0.4061], ["C", 0.5, 1.0, 0.4061], ["C", 0.6667, 0.3333, 0.4061], ["C", 0.8333, 0.6667, 0.4061], ["C", 0.8333, 0.1667, 0.4061], ["Si", 1.0, 0.5, 0.3661], ["Si", 0.1667, 0.8333, 0.3661], ["Si", 0.0, 0.0, 0.3661], ["Si", 0.1667, 0.3333, 0.3661], ["Si", 0.3333, 0.6667, 0.3661], ["Si", 0.3333, 0.1667, 0.3661], ["Si", 0.5, 0.5, 0.3661], ["Si", 0.6667, 0.8333, 0.3661], ["Si", 0.5, 1.0, 0.3661], ["Si", 0.6667, 0.3333, 0.3661], ["Si", 0.8333, 0.6667, 0.3661], ["Si", 0.8333, 0.1667, 0.3661], ["C", 0.1667, 0.6667, 0.3528], ["C", 0.3333, 0.0, 0.3528], ["C", 0.1667, 0.1667, 0.3528], ["C", 0.3333, 0.5, 0.3528], ["C", 0.5, 0.8333, 0.3528], ["C", 0.5, 0.3333, 0.3528], ["C", 0.6667, 0.6667, 0.3528], ["C", 0.8333, 0.0, 0.3528], ["C", 0.6667, 0.1667, 0.3528], ["C", 0.8333, 0.5, 0.3528], ["C", 0.0, 0.8333, 0.3528], ["C", 0.0, 0.3333, 0.3528], ["H", 0.1667, 0.6667, 0.3302], ["H", 0.3333, 0.0, 0.3302], ["H", 0.1667, 0.1667, 0.3302], ["H", 0.3333, 0.5, 0.3302], ["H", 0.5, 0.8333, 0.3302], ["H", 0.5, 0.3333, 0.3302], ["H", 0.6667, 0.6667, 0.3302], ["H", 0.8333, 0.0, 0.3302], ["H", 0.6667, 0.1667, 0.3302], ["H", 0.8333, 0.5, 0.3302], ["H", 0.0, 0.8333, 0.3302], ["H", 0.0, 0.3333, 0.3302], ["Si", 0.9967, 0.4977, 0.9989], ["Si", 0.162, 0.8306, 0.9985], ["Si", 0.9984, 0.0014, 0.9986], ["Si", 0.1639, 0.3349, 0.002], ["Si", 0.3301, 0.6658, 0.0001], ["Si", 0.3341, 0.1694, 0.9978], ["Si", 0.4942, 0.4976, 0.0008], ["Si", 0.6603, 0.8292, 0.0007], ["Si", 0.4979, 0.9988, 0.999], ["Si", 0.6661, 0.3339, 0.9995], ["Si", 0.8272, 0.6641, 0.0], ["Si", 0.8305, 0.1648, 0.0011], ["C", 0.1636, 0.6657, 0.0125], ["C", 0.3301, 0.9996, 0.0113], ["C", 0.1664, 0.1667, 0.0125], ["C", 0.331, 0.501, 0.014], ["C", 0.4959, 0.833, 0.0134], ["C", 0.4989, 0.3327, 0.0128], ["C", 0.6625, 0.6638, 0.0135], ["C", 0.8307, 0.9973, 0.0129], ["C", 0.6637, 0.166, 0.0129], ["C", 0.8317, 0.4998, 0.0128], ["C", 0.9966, 0.833, 0.012], ["C", 0.9962, 0.3325, 0.0139], ["Si", 0.1661, 0.6666, 0.0527], ["Si", 0.3325, 0.9999, 0.0523], ["Si", 0.1668, 0.1661, 0.0528], ["Si", 0.3331, 0.5005, 0.0536], ["Si", 0.499, 0.8334, 0.0531], ["Si", 0.4997, 0.3328, 0.0529], ["Si", 0.6661, 0.6659, 0.0533], ["Si", 0.8332, 0.9993, 0.053], ["Si", 0.6659, 0.1665, 0.053], ["Si", 0.8331, 0.4998, 0.0529], ["Si", 0.9994, 0.8334, 0.0526], ["Si", 0.9991, 0.3335, 0.0534], ["C", 0.1667, 0.5, 0.0664], ["C", 0.3333, 0.8333, 0.0664], ["C", 0.1667, 1.0, 0.0664], ["C", 0.3333, 0.3333, 0.0664], ["C", 0.5, 0.6667, 0.0664], ["C", 0.5, 0.1667, 0.0664], ["C", 0.6667, 0.5, 0.0664], ["C", 0.8333, 0.8333, 0.0664], ["C", 0.6667, 1.0, 0.0664], ["C", 0.8333, 0.3333, 0.0664], ["C", 0.0, 0.6667, 0.0664], ["C", 0.0, 0.1667, 0.0664], ["Si", 0.1667, 0.5, 0.1064], ["Si", 0.3333, 0.8333, 0.1064], ["Si", 0.1667, 1.0, 0.1064], ["Si", 0.3333, 0.3333, 0.1064], ["Si", 0.5, 0.6667, 0.1064], ["Si", 0.5, 0.1667, 0.1064], ["Si", 0.6667, 0.5, 0.1064], ["Si", 0.8333, 0.8333, 0.1064], ["Si", 0.6667, 1.0, 0.1064], ["Si", 0.8333, 0.3333, 0.1064], ["Si", 0.0, 0.6667, 0.1064], ["Si", 0.0, 0.1667, 0.1064], ["C", 0.1667, 0.6667, 0.1197], ["C", 0.3333, 0.0, 0.1197], ["C", 0.1667, 0.1667, 0.1197], ["C", 0.3333, 0.5, 0.1197], ["C", 0.5, 0.8333, 0.1197], ["C", 0.5, 0.3333, 0.1197], ["C", 0.6667, 0.6667, 0.1197], ["C", 0.8333, 0.0, 0.1197], ["C", 0.6667, 0.1667, 0.1197], ["C", 0.8333, 0.5, 0.1197], ["C", 0.0, 0.8333, 0.1197], ["C", 0.0, 0.3333, 0.1197], ["Si", 0.1667, 0.6667, 0.1596], ["Si", 0.3333, 0.0, 0.1596], ["Si", 0.1667, 0.1667, 0.1596], ["Si", 0.3333, 0.5, 0.1596], ["Si", 0.5, 0.8333, 0.1596], ["Si", 0.5, 0.3333, 0.1596], ["Si", 0.6667, 0.6667, 0.1596], ["Si", 0.8333, 0.0, 0.1596], ["Si", 0.6667, 0.1667, 0.1596], ["Si", 0.8333, 0.5, 0.1596], ["Si", 0.0, 0.8333, 0.1596], ["Si", 0.0, 0.3333, 0.1596], ["C", 1.0, 0.5, 0.1727], ["C", 0.1667, 0.8333, 0.1727], ["C", 0.0, 0.0, 0.1727], ["C", 0.1667, 0.3333, 0.1727], ["C", 0.3333, 0.6667, 0.1727], ["C", 0.3333, 0.1667, 0.1727], ["C", 0.5, 0.5, 0.1727], ["C", 0.6667, 0.8333, 0.1727], ["C", 0.5, 1.0, 0.1727], ["C", 0.6667, 0.3333, 0.1727], ["C", 0.8333, 0.6667, 0.1727], ["C", 0.8333, 0.1667, 0.1727], ["Si", 1.0, 0.5, 0.2127], ["Si", 0.1667, 0.8333, 0.2127], ["Si", 0.0, 0.0, 0.2127], ["Si", 0.1667, 0.3333, 0.2127], ["Si", 0.3333, 0.6667, 0.2127], ["Si", 0.3333, 0.1667, 0.2127], ["Si", 0.5, 0.5, 0.2127], ["Si", 0.6667, 0.8333, 0.2127], ["Si", 0.5, 1.0, 0.2127], ["Si", 0.6667, 0.3333, 0.2127], ["Si", 0.8333, 0.6667, 0.2127], ["Si", 0.8333, 0.1667, 0.2127], ["C", 0.1667, 0.6667, 0.2261], ["C", 0.3333, 0.0, 0.2261], ["C", 0.1667, 0.1667, 0.2261], ["C", 0.3333, 0.5, 0.2261], ["C", 0.5, 0.8333, 0.2261], ["C", 0.5, 0.3333, 0.2261], ["C", 0.6667, 0.6667, 0.2261], ["C", 0.8333, 0.0, 0.2261], ["C", 0.6667, 0.1667, 0.2261], ["C", 0.8333, 0.5, 0.2261], ["C", 0.0, 0.8333, 0.2261], ["C", 0.0, 0.3333, 0.2261], ["H", 0.1667, 0.6667, 0.2487], ["H", 0.3333, 0.0, 0.2487], ["H", 0.1667, 0.1667, 0.2487], ["H", 0.3333, 0.5, 0.2487], ["H", 0.5, 0.8333, 0.2487], ["H", 0.5, 0.3333, 0.2487], ["H", 0.6667, 0.6667, 0.2487], ["H", 0.8333, 0.0, 0.2487], ["H", 0.6667, 0.1667, 0.2487], ["H", 0.8333, 0.5, 0.2487], ["H", 0.0, 0.8333, 0.2487], ["H", 0.0, 0.3333, 0.2487], ["Ca", 0.0796, 0.2036, 0.7611], ["In", 0.7442, 0.9011, 0.7037], ["O", 0.3675, 0.0884, 0.8286], ["O", 0.2202, 0.4284, 0.7861], ["O", 0.5038, 0.4959, 0.615], ["O", 0.0049, 0.0119, 0.9634], ["O", 0.4783, 0.4879, 0.9661], ["O", 0.7427, 0.3556, 0.7182], ["O", 0.1597, 0.344, 0.9677], ["O", 0.5791, 0.9123, 0.7234], ["O", 0.3433, 0.1793, 0.9626], ["In", 0.9964, 0.1842, 0.9425], ["O", 0.0749, 0.3017, 0.7179], ["In", 0.2612, 0.0169, 0.7519], ["O", 0.4808, 0.1065, 0.7636], ["O", 0.6375, 0.8109, 0.9669], ["In", 0.8073, 0.4692, 0.7576], ["O", 0.8387, 0.1677, 0.6127], ["O", 0.9165, 0.9722, 0.7327], ["O", 0.5742, 0.5443, 0.9147], ["O", 0.6231, 0.4221, 0.7847], ["O", 0.8158, 0.6569, 0.9648], ["Ca", 0.1691, 0.1202, 0.8336], ["O", 0.8226, 0.6486, 0.7323], ["O", 0.8762, 0.2111, 0.903], ["In", 0.4948, 0.8334, 0.8356], ["O", 0.4568, 0.6265, 0.8218], ["Ca", 0.6802, 0.1687, 0.9362], ["In", 0.0879, 0.7615, 0.6931], ["O", 0.7006, 0.5242, 0.8537], ["In", 0.1761, 0.5529, 0.7569], ["In", 0.2377, 0.4992, 0.8283], ["In", 0.4102, 0.0681, 0.8766], ["O", 0.836, 0.6705, 0.6152], ["O", 0.4986, 0.3969, 0.6933], ["In", 0.0738, 0.0946, 0.6982], ["O", 0.2743, 0.9126, 0.7177], ["O", 0.1951, 0.2555, 0.6688], ["Ca", 0.1801, 0.5544, 0.6432], ["In", 0.7794, 0.6055, 0.8157], ["O", 0.0338, 0.9064, 0.6759], ["O", 0.504, 0.0003, 0.9642], ["O", 0.2629, 0.7181, 0.8439], ["O", 0.1952, 0.0226, 0.8793], ["O", 0.3479, 0.6273, 0.9056], ["O", 0.1076, 0.9729, 0.7814], ["Ca", 0.3599, 0.7467, 0.7035], ["O", 0.9497, 0.0532, 0.8637], ["O", 0.0019, 0.017, 0.6151], ["O", 0.2453, 0.7733, 0.6656], ["O", 0.2632, 0.3489, 0.8528], ["In", 0.9128, 0.2898, 0.809], ["O", 0.9661, 0.8194, 0.8335], ["Ca", 0.7972, 0.3984, 0.8721], ["O", 0.3251, 0.1404, 0.6137], ["In", 0.3205, 0.9592, 0.6383], ["In", 0.5489, 0.2119, 0.8045], ["O", 0.502, 0.9945, 0.6136], ["O", 0.6646, 0.8171, 0.8569], ["In", 0.4554, 0.8279, 0.9368], ["In", 0.505, 0.919, 0.764], ["O", 0.8886, 0.591, 0.6738], ["O", 0.5588, 0.2428, 0.9035], ["O", 0.2524, 0.1842, 0.7291], ["In", 0.9414, 0.3815, 0.7032], ["O", 0.1523, 0.8252, 0.9634], ["In", 0.9806, 0.6497, 0.941], ["O", 0.3713, 0.5856, 0.6722], ["O", 0.1535, 0.8229, 0.6131], ["O", 0.0977, 0.5919, 0.7177], ["O", 0.6951, 0.7314, 0.6739], ["O", 0.9289, 0.3486, 0.6602], ["O", 0.9928, 0.4944, 0.9644], ["O", 0.949, 0.389, 0.7683], ["O", 0.6151, 0.9653, 0.8012], ["O", 0.6839, 0.8331, 0.6156], ["In", 0.0728, 0.2751, 0.8777], ["O", 0.6719, 0.3332, 0.6156], ["Ca", 0.1854, 0.0034, 0.9333], ["In", 0.7085, 0.5548, 0.6962], ["O", 0.8304, 0.1643, 0.9665], ["Ca", 0.5236, 0.5643, 0.8688], ["Ca", 0.1566, 0.8096, 0.8105], ["O", 0.3287, 0.6595, 0.9649], ["In", 0.3143, 0.4846, 0.939], ["O", 0.3326, 0.8922, 0.9087], ["Ca", 0.4122, 0.3037, 0.6457], ["In", 0.0107, 0.2043, 0.6395], ["In", 0.2124, 0.6929, 0.8876], ["Ca", 0.4921, 0.1867, 0.7094], ["O", 0.367, 0.5703, 0.7357], ["O", 0.7279, 0.7378, 0.7883], ["O", 0.9274, 0.8135, 0.9164], ["In", 0.3099, 0.414, 0.7029], ["O", 0.6672, 0.3324, 0.9645], ["In", 0.5238, 0.3551, 0.9385], ["O", 0.9432, 0.6486, 0.7854], ["O", 0.0259, 0.4017, 0.8471], ["In", 0.9076, 0.8131, 0.7623], ["In", 0.8555, 0.5005, 0.6345], ["Ca", 0.6726, 0.1498, 0.6425], ["In", 0.9729, 0.8649, 0.8753], ["O", 0.9786, 0.1428, 0.8039], ["O", 0.8712, 0.0423, 0.6716], ["In", 0.7404, 0.0067, 0.8812], ["O", 0.3542, 0.6761, 0.6131], ["O", 0.014, 0.5062, 0.6111], ["In", 0.514, 0.6669, 0.6382], ["O", 0.566, 0.019, 0.8623], ["O", 0.2896, 0.7677, 0.7747], ["O", 0.1752, 0.3532, 0.6139], ["O", 0.1769, 0.2835, 0.9153], ["O", 0.998, 0.5931, 0.8989], ["Ca", 0.8103, 0.9256, 0.819], ["In", 0.7204, 0.7433, 0.9354], ["In", 0.875, 0.8491, 0.6426], ["O", 0.4699, 0.1259, 0.6652], ["O", 0.7438, 0.303, 0.8249], ["O", 0.6594, 0.9003, 0.918], ["Ca", 0.4871, 0.5549, 0.778]]}, "definitions": "The barrier for holes is the channel's valence edge less the insulator's, and that for electrons is the insulator's conduction edge less the channel's. By our own rule, the glass's valence edge passes over one filled level for every 20 anions, which in oxides usually puts it 0.2 to 0.7 eV under the highest, and with nitrogen can put it further. Its conduction edge passes over up to as many empty levels that are spread over fewer than ten atoms.", "run_times": ["r²SCAN and HSE06 on the channel's crystal (8 atoms): 8 s on 16 vCPUs (Intel Xeon).", "melt, quench and vibrations of the glass with PET-MAD, 6 runs (115 atoms): 1,705 to 2,673 s each on 4 vCPUs (AMD EPYC).", "r²SCAN relaxation of the glass in the DFT code, 6 runs (115 atoms): 156 to 568 s each on 16 vCPUs (Intel Xeon).", "levels of the glass in the DFT code, once with HSE06 and twice with dielectric-dependent PBE0, 6 runs (115 atoms): 497 to 1,709 s each on 16 vCPUs (Intel Xeon).", "melt and quench of the insulator on the channel with PET-MAD, 10 runs (288 atoms): 1,103 to 1,946 s each on 16 vCPUs (AMD EPYC).", "r²SCAN relaxation of the stack in the DFT code, 10 runs (384 atoms): 198 to 537 s each on 16 vCPUs (AMD EPYC, Intel Xeon)."]}